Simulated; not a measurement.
{"formula": "BaLa2In2Se7", "space_group": "Pbam", "property": "relaxed structure and ground state", "method": {"name": "vdW-DF3-opt2", "program": "VASP 6.6.1", "in_general": "The crystal is relaxed with density functional theory in VASP, a plane-wave PAW code, using vdW-DF3-opt2, a nonlocal van der Waals functional, with spin. DFT starts from a learned potential's guess (PET-MAD or PET-OMat) where that lies near the starting structure, and from the starting structure too where the guess goes far. A few collinear magnetic orders are tried wherever a moment survives, and the relaxation keeps the starting symmetry unless such an order lowers it. All this is at 0 K, for perfectly ordered crystals, without zero-point energy, spin–orbit coupling or a Hubbard U. VASP gives the energies, forces and stresses, and our own optimiser moves the atoms and the cell, with the stress corrected for the finite cutoff."}, "values": {"volume_Å3_per_atom": 27.33, "density_g_per_cm3": 6.06, "formation_energy_eV_per_atom": -1.482, "band_gap_eV": 0.61, "least_direct_gap_eV": 0.61, "magnetic_order": "none"}, "structure": {"cell": {"a": 12.098, "b": 12.903, "c": 4.202}, "sites": [["Ba", "2a", 0, 0, 0], ["La", "4g", 0.119, 0.3567, 0], ["In", "4h", 0.2134, 0.6216, 0.5], ["Se", "2d", 0, 0.5, 0.5], ["Se", "4g", 0.1398, 0.7212, 0], ["Se", "4h", 0.0771, 0.1942, 0.5], ["Se", "4h", 0.2096, 0.9331, 0.5]], "relaxed_in": "vdW-DF3-opt2", "starting_structure": "a calculated one from the Open Quantum Materials Database", "before_relaxation": {"space_group": "Pbam", "cell": {"a": 12.231, "b": 13.044, "c": 4.237}, "sites": [["Ba", "2a", 0, 0, 0], ["La", "4g", 0.117, 0.3579, 0], ["In", "4h", 0.215, 0.6214, 0.5], ["Se", "2d", 0, 0.5, 0.5], ["Se", "4g", 0.1415, 0.7184, 0], ["Se", "4h", 0.0779, 0.1959, 0.5], ["Se", "4h", 0.2113, 0.9338, 0.5]]}}, "notes_on_the_results": {"notes": ["Relaxed BaLa₂In₂Se₇: space group Pbam, 24 atoms in the primitive cell, 27.33 Å³ per atom, 6.06 g/cm³", "Neighbours: Ba has 10 Se (8 at 3.40 and 2 at 3.97 Å). La has 8 Se at 3.01 to 3.40 Å. In has 5 Se at 2.60 to 3.02 Å. Se1 has 2 In at 3.02 Å and 4 La at 3.15 Å. Se2 has 2 In at 2.62 Å (107° apart), 2 La at 3.29 and 3.40 Å and 1 Ba at 3.97 Å. Se3 and Se4 have 1 In at 2.60 to 2.70 Å, 2 La at 3.01 to 3.11 Å and 2 Ba at 3.40 Å.", "Formation energy: −1.482 eV per atom, from bcc Ba (space group Im-3m), double hcp La (space group P6_3/mmc), tetragonal In (space group I4/mmm) and trigonal Se (space group P3_121).", "Magnetism: no moments survive from a start with parallel spins.", "Band gap (vdW-DF3-opt2): 0.61 eV, direct, at Γ."]}, "run_times": {"this_calculation": ["The learned potential PET-MAD, first guess at the structure, which DFT may not use (24 atoms): 11 s on 4 vCPUs (AMD EPYC).", "VASP, vdW-DF3-opt2 single point, 2 runs (24 atoms): 2.7 min (6 k-points, spin-polarised, light settings) and 4.3 min (32 k-points) on 32 vCPUs (Intel Xeon).", "The learned potential PET-OMat, finite-difference Hessian to precondition DFT's relaxation (24 atoms): 10 s on 4 vCPUs (AMD EPYC).", "VASP, vdW-DF3-opt2 relaxation (24 atoms, 20 k-points, 4 steps): 9.3 min on 32 vCPUs (AMD EPYC).", "VASP, vdW-DF3-opt2 single point with band energies (24 atoms, 32 k-points, bands at 74 k-points): 19 min on 32 vCPUs (Intel Xeon).", "Together these used 19 vCPU-hours."]}}